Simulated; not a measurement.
{"formula": "Sc3Ir4Al", "space_group": "Pmmm", "property": "plasma frequency and Fermi velocity", "method": {"name": "r²SCAN", "program": "The DFT code and BoltzTraP2 26.3.1", "known_error": "In our tests on 28 metals, its plasma frequencies missed the measured ones by 13% in the median and were mostly too high, most of all in the magnets Fe and FeSn, at 1.7 and 2.6 times the measured."}, "notes": ["BoltzTraP2 interpolated the bands from 13310 irreducible k-points. The sums over the Fermi surface are at 300 K, without spin–orbit coupling. The plasma frequency is Drude's, unscreened. All electrons are taken to have one mean free path λ, which isn't calculated. Correlations that make electrons heavier are left out."], "caution": "Some of these results are doubtful; see the notes after them.", "values": {"plasma_frequency_eV": 1.84, "rms_fermi_velocity_1e5_m_per_s": 4.71, "resistivity_times_mean_free_path_1e-16_ohm_m2": 78.4, "lowest_plasma_frequency_eV": 1.49, "highest_plasma_frequency_eV": 2.32, "resistivity_times_mean_free_path_along_best_axis_1e-16_ohm_m2": 50.3, "resistivity_times_mean_free_path_along_worst_axis_1e-16_ohm_m2": 115}, "structure": {"cell": {"a": 3.178, "b": 4.454, "c": 8.899}, "sites": [["Sc", "1a", 0, 0, 0], ["Sc", "2r", 0, 0.5, 0.2562], ["Ir", "1f", 0.5, 0.5, 0], ["Ir", "1h", 0.5, 0.5, 0.5], ["Ir", "2s", 0.5, 0, 0.2611], ["Al", "1c", 0, 0, 0.5]], "relaxed_in": "r²SCAN", "starting_structure": "a calculated one from the Alexandria database"}, "ground_state": {"method": "r²SCAN", "program": "dft", "energy_above_hull_meV_per_atom": 26, "magnetic_order": "none"}, "notes_on_the_results": {"notes": ["The plasma frequency is 2.32 eV along a, 1.60 along b and 1.49 along c, with a root mean square of 1.84. On their own k-mesh, these sums have 0.092 states per eV and atom at the Fermi level.", "The resistivity times λ is 50.3 × 10⁻¹⁶ Ω m² along a, 103 along b and 115 along c, with a harmonic mean of 78.4.", "These figures aren't quite converged: between the two densest k-meshes that were used, the lowest, the middle and the highest plasma frequency differ by 0.01, 0.00 and 0.18 eV, and their root mean square by 4%."]}, "run_times": {"this_property": ["r²SCAN single point with band energies (8 atoms, 378 k-points, bands at 115 k-points): 22 s on 4 vCPUs (AMD EPYC).", "r²SCAN single point with band energies, 23 runs (8 atoms, 378 k-points): from 9 s (bands at 288 k-points) to 39 s (bands at 1,331 k-points) on 16 vCPUs (AMD EPYC), summing to 8.0 min.", "BoltzTraP2, band interpolation and Boltzmann transport, 4 runs (8 atoms): from 10 s (7 bands, 115 irreducible k-points) to 28 s (8 bands, 1,815 irreducible k-points) on 4 vCPUs (AMD EPYC), summing to 61 s.", "BoltzTraP2, band interpolation and Boltzmann transport, 2 runs (8 atoms, 8 bands): 2.9 min (4,920 irreducible k-points) and 12 min (13,310 irreducible k-points) on 32 vCPUs (Intel Xeon).", "Together these used 9.9 vCPU-hours."]}}